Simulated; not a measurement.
{"formula": "Tl3ThF7", "space_group": "Cmcm", "property": "dielectric response", "method": {"name": "r²SCAN perturbation theory, at 0 K", "program": "dft", "known_error": "In our tests against measurements, in r²SCAN, electronic permittivities of main-group and closed-shell compounds were typically 4% too high (65 crystals), and static ones from 20 to 40 were 16% off (20, mostly measured at room temperature)."}, "notes": ["The indices and the reflectance, at normal incidence, hold well below the gap and above the vibrations, and the polarisability is by Clausius and Mossotti's relation. A single permittivity is a mean over directions, and the single index and the reflectance follow from the mean electronic permittivity. The principal indices are listed lowest first, and the birefringence is their spread.", "Tensors have x along a and y in the plane of a and b, and a Born tensor is that of the atom at its site's listed position, with a row for each direction of the field. An element's sites are numbered in the structure's order.", "The listed frequencies are harmonic, at Γ and transverse, with each degenerate set given once. Stability away from Γ wasn't calculated.", "The values leave out spin–orbit coupling.", "The remaining notes are on the crystal's structure and ground state.", "Without spin–orbit coupling, the gap in r²SCAN of a halide of Tl or Pb is typically about 10% too narrow.", "With spin–orbit coupling a gap in r²SCAN is usually too narrow, so it needn't be nearer the real one than the gap without."], "caution": "The crystal's structure or ground state is in some doubt; see the notes after the results.", "structure": {"cell": {"a": 9.713, "b": 19.079, "c": 8.471}, "sites": [["Tl", "8f", 0, 0.1365, 0.0351], ["Tl", "8g", 0.1888, 0.9839, 0.25], ["Tl", "8g", 0.2309, 0.7577, 0.25], ["Th", "8f", 0, 0.3919, 0.5007], ["F", "4a", 0, 0, 0], ["F", "4c", 0, 0.323, 0.25], ["F", "4c", 0, 0.4514, 0.25], ["F", "4c", 0, 0.8608, 0.25], ["F", "8e", 0.3676, 0, 0], ["F", "8f", 0, 0.2766, 0.5664], ["F", "8g", 0.1281, 0.6054, 0.25], ["F", "16h", 0.2262, 0.3652, 0.0582]], "relaxed_in": "r²SCAN", "starting_structure": "a measured one from the Crystallography Open Database"}, "values": {"static_permittivity": 23.7, "electronic_permittivity": 3.42, "ionic_permittivity": 20.2, "refractive_index": 1.85, "principal_refractive_indices": [1.83, 1.839, 1.88], "birefringence": 0.05, "reflectance_below_the_gap": 0.089, "electronic_polarisability_Å3_per_formula_unit": 20.9, "static_permittivity_tensor": [[28.5, 0, 0], [0, 22.3, 0], [0, 0, 20.2]], "electronic_permittivity_tensor": [[3.35, 0, 0], [0, 3.38, 0], [0, 0, 3.53]], "born_charges_e": [{"site": "Tl1", "mean": 1.84, "tensor": [[1.55, 0, 0], [0, 1.9, -0.04], [0, 0.04, 2.07]]}, {"site": "Tl2", "mean": 1.82, "tensor": [[1.98, 0.12, 0], [0.11, 1.46, 0], [0, 0, 2.01]]}, {"site": "Tl3", "mean": 1.79, "tensor": [[1.85, 0.34, 0], [0.35, 2.04, 0], [0, 0, 1.48]]}, {"site": "Th", "mean": 5.63, "tensor": [[5.76, 0, 0], [0, 5.61, -0.14], [0, -0.19, 5.51]]}, {"site": "F1", "mean": -1.69, "tensor": [[-1.25, 0, 0], [0, -2.06, -0.03], [0, -0.18, -1.76]]}, {"site": "F2", "mean": -1.43, "tensor": [[-1.28, 0, 0], [0, -1.22, 0], [0, 0, -1.8]]}, {"site": "F3", "mean": -1.48, "tensor": [[-1.16, 0, 0], [0, -1.11, 0], [0, 0, -2.17]]}, {"site": "F4", "mean": -1.9, "tensor": [[-1.21, 0, 0], [0, -1.34, 0], [0, 0, -3.16]]}, {"site": "F5", "mean": -1.58, "tensor": [[-1.58, 0, 0], [0, -1.95, 0.06], [0, 0.15, -1.2]]}, {"site": "F6", "mean": -1.58, "tensor": [[-1.28, 0, 0], [0, -2.36, 0.2], [0, 0.31, -1.1]]}, {"site": "F7", "mean": -1.48, "tensor": [[-1.28, 0.13, 0], [0.13, -1.12, 0], [0, 0, -2.03]]}, {"site": "F8", "mean": -1.59, "tensor": [[-2.27, 0.19, -0.21], [0.24, -1.36, 0.13], [-0.23, 0.17, -1.15]]}], "infrared_active_frequencies_cm-1": [24, 30, 31, 39, 41, 45, 47, 48, 50, 53, 56, 59, 67, 69, 76, 92, 98, 107, 108, 114, 117, 118, 122, 129, 134, 144, 149, 155, 159, 161, 165, 170, 170, 179, 184, 188, 204, 217, 248, 250, 251, 252, 261, 273, 282, 284, 294, 309, 329, 338, 346, 355, 374, 450, 473], "permittivity_that_each_adds": [1.4, 1.47, 0.01, 0.46, 0.29, 0.02, 0.16, 0.12, 0.23, 0.29, 0.01, 0.94, 4.33, 0.42, 1.95, 0.0, 0.25, 1.62, 0.24, 0.0, 0.43, 0.01, 0.58, 0.31, 0.05, 0.08, 0.09, 0.22, 0.64, 0.13, 0.13, 0.32, 0.08, 0.71, 0.24, 0.32, 0.13, 0.06, 0.3, 0.0, 0.22, 0.0, 0.0, 0.22, 0.01, 0.01, 0.05, 0.55, 0.0, 0.1, 0.03, 0.0, 0.0, 0.01, 0.0], "other_optical_frequencies_cm-1": [22, 29, 30, 30, 33, 34, 35, 39, 39, 40, 42, 43, 46, 46, 49, 51, 51, 52, 61, 66, 75, 76, 76, 84, 91, 91, 98, 98, 103, 104, 106, 107, 108, 118, 126, 129, 131, 140, 145, 149, 152, 156, 165, 166, 177, 185, 195, 199, 204, 207, 218, 235, 244, 245, 256, 259, 265, 266, 268, 270, 287, 291, 293, 300, 304, 315, 318, 320, 336, 348, 351, 370, 443, 467], "highest_polar_longitudinal_frequency_cm-1": 473}, "ground_state": {"method": "r²SCAN", "program": "dft", "energy_above_hull_meV_per_atom": 0, "magnetic_order": "none"}, "notes_on_the_results": {"notes": ["Of the 20.2 that the ions add to the mean permittivity, 4.33 comes from the vibration at 67 cm⁻¹ (kinetic energy 51% Tl, 32% F and 17% Th), 1.95 from that at 76 cm⁻¹ (67% Tl, 22% F and 11% Th) and 1.62 from that at 107 cm⁻¹ (85% F and 11% Th). The lowest vibration that adds 0.1 or more is at 24 cm⁻¹ (83% Tl), and adds 1.40. The polar vibrations' mean frequency, weighted by what each adds and taken over inverse squares, is 54 cm⁻¹.", "The lowest optical vibration's kinetic energy is 84% Tl and 12% F, and the highest one's 100% F.", "The structure's symmetry forbids piezoelectricity.", "The remaining notes are on the crystal's structure and ground state.", "The crystal's relaxation began in space group P2_1/m with 44 atoms in the primitive cell, and ended within 0.03 Å of the higher symmetry of space group Cmcm.", "Learned potentials relaxed some other structures of this formula and put them higher, and DFT didn't calculate them, so one may still be lower.", "The ground state's band edges weren't searched for again with spin–orbit coupling, so its gap with that may be too wide."]}, "run_times": {"this_property": ["r²SCAN DFPT Γ-point phonons, permittivity and Born charges with their ground state (44 atoms, 16 k-points, further k-points of its own for the field's response): 4.1 min on 16 vCPUs (AMD EPYC)."]}}